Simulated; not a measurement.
{"formula": "AuTe2I", "space_group": "Pmma", "property": "electric field gradients and quadrupole couplings", "method": {"name": "r²SCAN+rVV10", "program": "dft", "known_error": "These runs use's own PAW data, which differ from the ground state's."}, "notes": ["The gradients are for atoms at rest. Vzz is the tensor's principal value of largest size. A coupling is the size of eQVzz/h, for the isotope's tabulated quadrupole moment Q (Stone, IAEA, INDC(NDS)-0833, 2021).", "Spin–orbit coupling is left out, which can move the gradients at and beside Au, Te and I. In our tests it moved some heavy elements' by next to nothing, and Bi's in Bi₂Se₃ by over half."], "caution": "Some of these results are doubtful; see the notes after them.", "values": {"sites": {"Au": {"Vzz_1e21_V_per_m2": 17.9, "asymmetry": 0.32, "Vzz_axis": "at 89° to its shortest bond (to Te)", "isotope": "197Au", "quadrupole_coupling_size_MHz": 237, "highest_NQR_line_MHz": 121}, "Te": {"Vzz_1e21_V_per_m2": 33.6, "asymmetry": 0.1}, "I": {"Vzz_1e21_V_per_m2": 16.7, "asymmetry": 0.98, "isotope": "127I", "quadrupole_coupling_size_MHz": 278, "highest_NQR_line_MHz": 73.9}}}, "structure": {"cell": {"a": 12.763, "b": 4.075, "c": 4.764}, "sites": [["Au", "2a", 0, 0, 0], ["Te", "4j", 0.0811, 0.5, 0.3036], ["I", "2e", 0.25, 0, 0.7709]], "relaxed_in": "r²SCAN+rVV10", "starting_structure": "a measured one from the Crystallography Open Database"}, "ground_state": {"method": "r²SCAN+rVV10", "program": "dft", "energy_above_hull_meV_per_atom": 0, "magnetic_order": "none"}, "notes_on_the_results": {"notes": ["By Löwdin's projections in the DFT code, Au's d orbitals hold 9.60 electrons, and dxy + dx²−y² − (dxz + dyz)/2 − dz² is −0.26, with z along the axis of Vzz. These counts move charge from anions to cations, so they compare only between sites with like neighbours, and to about 0.03 electron. A positive imbalance makes Vzz more positive, but uneven p orbitals, which aren't counted, often outweigh it.", "The gradient at Au is less sure than the known error says. Those of linear gold(I) were 11 to 38% too small, and those of square-planar gold(III) up to 1.9 mm/s off, most of all where the measured one is near zero.", "At Te and I, a coarser mesh of k-points may change the gradient by up to a quarter, or by 0.04 × 10²¹ V/m² where it is small.", "Where the asymmetry is near 1, Vzz's sign and axis say little.", "The remaining notes are on the crystal's structure and ground state.", "Spin–orbit coupling takes the ground state's density of states at the Fermi level from 0.08 to 0.11 per eV per atom."]}, "run_times": {"this_property": ["r²SCAN+rVV10 single point with electric field gradients (8 atoms, 1,650 k-points): 4.0 min on 4 vCPUs (Intel Xeon).", "r²SCAN+rVV10 single point with electric field gradients on a coarser k-mesh as a check (8 atoms, 792 k-points): 71 s on 4 vCPUs (Intel Xeon).", "r²SCAN+rVV10 single point (8 atoms, 378 k-points): 13 s on 16 vCPUs (AMD EPYC).", "Together these used 24 vCPU-minutes."]}}